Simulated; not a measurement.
{"formula": "HoScS3", "space_group": "Pnma", "property": "spontaneous polarisation and its reversal", "method": {"name": "the symmetry of the structure as r²SCAN relaxed it, within 0.03 Å", "program": "our DFT code", "known_error": "A shallow polar well can be lost in this method, as that of SbSI, a real ferroelectric, was in our tests."}, "notes": ["The remaining notes are on the crystal's structure and ground state.", "Ho is calculated as trivalent, with its 4f electrons held in the core, so their moment and levels are left out. Its PAW file is pslibrary's, regenerated with an added f projector that was set by agreement with VASP.", "The gap in r²SCAN is usually too narrow, but the 4f levels that are left out, above all Pr's and Tb's, can really lie inside a wide gap, and make the real one narrower still."], "values": {"spontaneous_polarisation_μC_per_cm2": 0}, "structure": {"cell": {"a": 6.975, "b": 9.511, "c": 6.353}, "sites": [["Ho", "4c", 0.1008, 0.25, 0.4585], ["Sc", "4a", 0, 0, 0], ["S", "4c", 0.4504, 0.25, 0.6467], ["S", "8d", 0.1843, 0.5722, 0.6761]], "relaxed_in": "r²SCAN", "starting_structure": "a calculated one from the Materials Project"}, "ground_state": {"method": "r²SCAN", "program": "our DFT code", "energy_above_hull_meV_per_atom": 9, "magnetic_order_without_4f_moments": "none"}, "notes_on_the_results": {"notes": ["The polar starting structure relaxes into one that isn't polar, and so has nothing to reverse.", "The remaining notes are on the crystal's structure and ground state.", "The crystal's relaxation began in space group Pna2_1 with 20 atoms in the primitive cell, and ended within 0.03 Å of the higher symmetry of space group Pnma."]}}